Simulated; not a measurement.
{"material": "SrTiO₃/SrSn₀.₇₅Ti₀.₂₅O₃ on KNbO₃(001)", "family": "junctions of perovskite oxides", "design": {"substrate": "KNbO3", "face": "001", "first": "SrTiO3", "second": "SrSn0.75Ti0.25O3"}, "junction": "SrTiO₃/SrSn₀.₇₅Ti₀.₂₅O₃ on KNbO₃(001)", "structure": "perovskite", "substrate": "KNbO₃", "face": "(001)", "method": {"program": "dft", "version": "0.2.0 for most permittivities and relaxations of superlattices", "settings": "PAW at 520 eV. Each layer is relaxed in r²SCAN as a strained bulk crystal. Its band edges are those of a dielectric-dependent hybrid, which is PBE0 with its share of exact exchange set once to the inverse of the layer's electronic permittivity in r²SCAN. r²SCAN adds the shifts from a finer k-mesh and from spin–orbit coupling. The potentials at the atoms of an r²SCAN superlattice line up the two layers, whose middles are held while the interfaces relax, and the barriers are the mean of its two interfaces'."}, "check_against_measurements": {"summary": "The barrier for holes was compared with five measured junctions (Schafranek et al., 2011; Treske et al., 2015; Baniecki et al., 2017; Kim et al., 2019; Hoffmann et al., 2026), which are too few for a verdict. Two of the five are photoemission values that their authors think 0.3 and 0.4 eV too small, and two more junctions were left out since laboratories disagree. Its mean error was 0.58 eV in a value, more than the measured values' mean size of 0.34 eV, and 0.43 eV in a change between two junctions, which beats predicting no change (0.73 eV) only through one of the five. Two barriers calculated as 1.1 eV were measured as 0.16 and 0.30 eV, and one calculated as −0.54 eV as 0.15 eV. HSE06, which hadn't been chosen beforehand, did better on the same five, with 0.37 eV in a value and 0.16 eV in a change. The barrier for electrons did worse than predicting no change, with a mean error of 1.2 eV on six junctions, whose values were derived from valence offsets and gaps, or from tunnelling fits that their authors call underestimates (Kim et al., 2017 and 2019; Cho et al., 2021). Alloys and the gaps are unchecked.", "properties": {"barrier for holes": {"bar": "missed, with too few cases, an error in a change of 0.43 eV, against a bar of 0.35 and 0.73 for predicting no change, and an error in a value of 0.58 eV, against a bar of 0.17", "least_change_taken_as_resolved": "0.75 eV"}}, "failed": {"barrier for electrons": "an error in a change of 0.83 eV, against a bar of 0.13 and 0.27 for predicting no change"}}, "warnings": "An alloy is one small ordered cell, the interfaces are undoped, and the atoms don't vibrate. Whether a layer could be grown, or would relax its strain, separate or take another structure, is untested. Each bulk layer keeps a centre of inversion, so a ferroelectric is calculated unpolarised. The superlattice's free planes can polarise. In five junctions with a titanate, barring their moves in the plane changed the r²SCAN line-up by up to 0.05 eV. Relaxed in the DFT code's r²SCAN, eleven alloys' lattice constants lay from 0.1% below to 0.8% above the interpolated ones, so an alloy's strains can be out by that much. Two B cations in equal amounts are in rock-salt order, whose gap may be far from a random alloy's. The layers share an AO plane at one interface and a BO₂ plane at the other, and the barriers are the mean of the two. Those planes leave no charge even where the cations' valences differ, so any electron gas is left out.", "definitions": "The barrier for electrons is the second layer's conduction edge less the first's, and that for holes is the first's valence edge less the second's. Of the four methods, the last is the result, and the only one that the check against measurements speaks of. The substrate only sets the lattice in the plane. Strain is positive under tension, against a lattice that in an alloy is interpolated linearly between calculated ones.", "barriers_from_the_first_layer_into_the_second_eV": {"r²SCAN": {"electrons": 1.053, "holes": 0.355}, "HSE06": {"electrons": 0.861, "holes": 0.446}, "dielectric-dependent hybrid": {"electrons": 1.058, "holes": 0.797}, "that hybrid with spin–orbit coupling": {"electrons": 1.064, "holes": 0.799}}, "calculated_alignment": "straddling (type I)", "layers": [{"material": "SrTiO₃", "is_an_ordered_model_of_an_alloy": false, "strains_along_the_cell_vectors_in_the_plane_percent": [2.32, 2.32], "principal_strains_in_the_plane_percent": [2.32, 2.32], "strain_along_the_growth_percent": -1.43, "mean_bonds_A": {"Ti–O": 1.977}, "mean_B_O_B_angles_degrees": {"in the plane": 174.3, "across the plane": 171.2}, "electronic_permittivity_r2scan": 5.7, "share_of_exact_exchange": 0.175, "orbitals_of_the_edges_r2scan": {"valence": {"O 2p": 0.998}, "conduction": {"O 2p": 0.008, "Ti 3d": 0.992}}, "gap_eV": {"r²SCAN": 2.219, "HSE06": 3.301, "dielectric-dependent hybrid": 3.359, "that hybrid with spin–orbit coupling": 3.355}, "structure_before_relaxing_A": {"symbols": ["O", "O", "O", "O", "O", "O", "O", "O", "O", "O", "O", "O", "Ti", "Ti", "Ti", "Ti", "Sr", "Sr", "Sr", "Sr"], "cell": [[5.652, 0.0, 0.0], [0.0, 5.652, 0.0], [0.0, 0.0, 7.705364]], "positions": [[1.2717, 1.5543, -0.192637], [4.0977, 1.2717, 0.192637], [1.5543, 4.3803, -0.192637], [4.3803, 4.0977, 0.192637], [0.282596, 0.0, 1.926341], [2.543404, 2.826, 1.926341], [1.2717, 1.5543, 4.045319], [4.0977, 1.2717, 3.660045], [1.5543, 4.3803, 4.045319], [4.3803, 4.0977, 3.660045], [-0.282596, 0.0, 5.779023], [3.108596, 2.826, 5.779023], [0.0, 0.0, 0.0], [2.826, 2.826, 0.0], [0.0, 0.0, 3.852682], [2.826, 2.826, 3.852682], [2.826, 0.0, 1.926341], [0.0, 2.826, 1.926341], [2.826, 0.0, 5.779023], [0.0, 2.826, 5.779023]]}, "structure_after_relaxing_A": {"symbols": ["O", "O", "O", "O", "O", "O", "O", "O", "O", "O", "O", "O", "Ti", "Ti", "Ti", "Ti", "Sr", "Sr", "Sr", "Sr"], "cell": [[5.652, 0.0, 0.0], [0.0, 5.652, 0.0], [0.0, 0.0, 7.700438]], "positions": [[1.412905, 1.413114, 7.600608], [4.238905, 1.412886, 0.09983], [1.413095, 4.239114, 7.600608], [4.239095, 4.238886, 0.09983], [0.147853, 3.4e-05, 1.925109], [2.678147, 2.826034, 1.925109], [1.412905, 1.413114, 3.950049], [4.238905, 1.412886, 3.750389], [1.413095, 4.239114, 3.950049], [4.239095, 4.238886, 3.750389], [5.504147, -3.4e-05, 5.775328], [2.973853, 2.825966, 5.775328], [0.0, 0.0, 0.0], [2.826, 2.826, 0.0], [0.0, 0.0, 3.850219], [2.826, 2.826, 3.850219], [2.821493, -5e-05, 1.925109], [0.004507, 2.82595, 1.925109], [2.830507, 5e-05, 5.775328], [-0.004507, 2.82605, 5.775328]]}}, {"material": "SrSn₀.₇₅Ti₀.₂₅O₃", "is_an_ordered_model_of_an_alloy": true, "strains_along_the_cell_vectors_in_the_plane_percent": [-0.37, -0.37], "principal_strains_in_the_plane_percent": [-0.37, -0.37], "strain_along_the_growth_percent": 0.36, "mean_bonds_A": {"Sn–O": 2.05, "Ti–O": 1.971}, "mean_B_O_B_angles_degrees": {"in the plane": 161.4, "across the plane": 162.7}, "electronic_permittivity_r2scan": 4.23, "share_of_exact_exchange": 0.236, "orbitals_of_the_edges_r2scan": {"valence": {"O 2p": 0.994}, "conduction": {"O 2s": 0.166, "O 2p": 0.175, "Sn 5s": 0.32, "Ti 4s": 0.013, "Ti 3d": 0.247, "Sr 4s": 0.006, "Sr 5s": 0.071}}, "gap_eV": {"r²SCAN": 3.626, "HSE06": 4.609, "dielectric-dependent hybrid": 5.215, "that hybrid with spin–orbit coupling": 5.218}, "structure_before_relaxing_A": {"symbols": ["O", "O", "O", "O", "O", "O", "O", "O", "O", "O", "O", "O", "Sn", "Sn", "Sn", "Ti", "Sr", "Sr", "Sr", "Sr"], "cell": [[5.652, 0.0, 0.0], [0.0, 5.652, 0.0], [0.0, 0.0, 8.040872]], "positions": [[1.2717, 1.5543, -0.201018], [4.0977, 1.2717, 0.201018], [1.5543, 4.3803, -0.201018], [4.3803, 4.0977, 0.201018], [0.282606, 0.0, 2.010218], [2.543394, 2.826, 2.010218], [1.2717, 1.5543, 4.221454], [4.0977, 1.2717, 3.819419], [1.5543, 4.3803, 4.221454], [4.3803, 4.0977, 3.819419], [-0.282606, 0.0, 6.030654], [3.108606, 2.826, 6.030654], [0.0, 0.0, 0.0], [2.826, 2.826, 0.0], [0.0, 0.0, 4.020436], [2.826, 2.826, 4.020436], [2.826, 0.0, 2.010218], [0.0, 2.826, 2.010218], [2.826, 0.0, 6.030654], [0.0, 2.826, 6.030654]]}, "structure_after_relaxing_A": {"symbols": ["O", "O", "O", "O", "O", "O", "O", "O", "O", "O", "O", "O", "Sn", "Sn", "Sn", "Ti", "Sr", "Sr", "Sr", "Sr"], "cell": [[5.652, 0.0, 0.0], [0.0, 5.652, 0.0], [0.006784, -0.037372, 8.052232]], "positions": [[1.176829, 1.619209, 7.81091], [3.995163, 1.170446, 0.228085], [1.663622, 4.444182, 7.824147], [4.481955, 3.995419, 0.241322], [0.324651, 0.042168, 2.019768], [2.542747, 2.848938, 2.069027], [1.371751, 1.503125, 4.240534], [4.133058, 1.349438, 3.816993], [1.525726, 4.26519, 4.235239], [4.287033, 4.111503, 3.811698], [5.334133, -0.07954, 6.032464], [3.116038, 2.76569, 5.983205], [0.0, -0.0, -0.0], [2.826, 2.826, 0.0], [0.003392, -0.018686, 4.026116], [2.829392, 2.807314, 4.026116], [2.848565, -0.113621, 2.065732], [-0.006219, 2.721873, 2.068098], [2.810219, 0.076249, 5.9865], [0.013003, 2.892755, 5.984134]]}}], "superlattice": {"thicknesses_A": {"SrSn₀.₇₅Ti₀.₂₅O₃": 22.1, "SrTiO₃": 25.0}, "atoms_held": [1, 3, 6, 8, 11, 14, 17, 20, 23, 26, 29, 31, 34, 36, 39, 42, 45, 48, 51, 53, 56, 59, 63, 66, 70, 73, 76, 79, 82, 85, 89, 92, 95, 98, 102, 105, 108, 111, 115, 118], "structure_before_relaxing_A": {"symbols": ["O", "O", "O", "O", "O", "O", "O", "O", "O", "O", "O", "O", "O", "O", "O", "O", "O", "O", "O", "O", "O", "O", "O", "O", "O", "O", "O", "O", "O", "O", "O", "O", "O", "Sn", "Sn", "Sn", "Sn", "Sn", "Sn", "Sn", "Sn", "Ti", "Ti", "Ti", "Sr", "Sr", "Sr", "Sr", "Sr", "Sr", "Sr", "Sr", "Sr", "Sr", "Sr", "O", "O", "O", "O", "O", "O", "O", "O", "O", "O", "O", "O", "O", "O", "O", "O", "O", "O", "O", "O", "O", "O", "O", "O", "O", "O", "O", "O", "O", "O", "O", "O", "O", "O", "O", "O", "O", "O", "O", "Ti", "Ti", "Ti", "Ti", "Ti", "Ti", "Ti", "Ti", "Ti", "Ti", "Ti", "Ti", "Ti", "Sr", "Sr", "Sr", "Sr", "Sr", "Sr", "Sr", "Sr", "Sr", "Sr", "Sr", "Sr", "Sr"], "cell": [[5.652, 0.0, 0.0], [0.0, 5.652, 0.0], [0.018656, -0.102773, 47.170062]], "positions": [[1.188701, 1.553808, 46.92874], [1.176829, 1.619209, 7.81091], [1.183613, 1.581837, 15.863142], [4.001947, 1.133074, 8.280317], [4.008731, 1.095702, 16.332549], [1.675494, 4.378781, 46.941977], [1.663622, 4.444182, 7.824147], [1.670406, 4.40681, 15.876379], [4.488739, 3.958047, 8.293554], [4.495523, 3.920675, 16.345786], [0.324651, 0.042168, 2.019768], [0.331435, 0.004796, 10.072], [0.338219, -0.032576, 18.124232], [2.542747, 2.848938, 2.069027], [2.549531, 2.811566, 10.121259], [2.556315, 2.774194, 18.173491], [1.371751, 1.503125, 4.240534], [1.378535, 1.465753, 12.292766], [1.385319, 1.428381, 20.344998], [4.133058, 1.349438, 3.816993], [4.139842, 1.312066, 11.869225], [4.146626, 1.274694, 19.921457], [1.525726, 4.26519, 4.235239], [1.53251, 4.227818, 12.287471], [1.539294, 4.190446, 20.339703], [4.287033, 4.111503, 3.811698], [4.293817, 4.074131, 11.86393], [4.300601, 4.036759, 19.916162], [5.334133, 5.57246, 6.032464], [5.340917, 5.535088, 14.084696], [3.116038, 2.76569, 5.983205], [3.122822, 2.728318, 14.035437], [3.129606, 2.690946, 22.087669], [-0.0, -0.0, -0.0], [0.006784, 5.614628, 8.052232], [0.013568, 5.577256, 16.104464], [2.832784, 2.788628, 8.052232], [2.839568, 2.751256, 16.104464], [0.003392, 5.633314, 4.026116], [0.010176, 5.595942, 12.078348], [0.01696, 5.55857, 20.13058], [2.829392, 2.807314, 4.026116], [2.836176, 2.769942, 12.078348], [2.84296, 2.73257, 20.13058], [2.848565, 5.538379, 2.065732], [2.855349, 5.501007, 10.117964], [2.862133, 5.463635, 18.170196], [5.645781, 2.721873, 2.068098], [5.652565, 2.684501, 10.12033], [0.007349, 2.647129, 18.172562], [2.810219, 0.076249, 5.9865], [2.817003, 0.038877, 14.038732], [0.013003, 2.892755, 5.984134], [0.019787, 2.855383, 14.036366], [0.026571, 2.818011, 22.088598], [1.431561, 1.310341, 23.968918], [1.431561, 1.310341, 31.669356], [1.431561, 1.310341, 39.369794], [4.257561, 1.310113, 24.168578], [4.257561, 1.310113, 31.869016], [4.257561, 1.310113, 39.569454], [4.238905, 1.412886, 0.09983], [1.431751, 4.136341, 23.968918], [1.431751, 4.136341, 31.669356], [1.431751, 4.136341, 39.369794], [4.257751, 4.136113, 24.168578], [4.257751, 4.136113, 31.869016], [4.257751, 4.136113, 39.569454], [4.239095, 4.238886, 0.09983], [0.166509, 5.549261, 25.993857], [0.166509, 5.549261, 33.694295], [0.166509, 5.549261, 41.394733], [2.696803, 2.723261, 25.993857], [2.696803, 2.723261, 33.694295], [2.696803, 2.723261, 41.394733], [1.431561, 1.310341, 28.018797], [1.431561, 1.310341, 35.719235], [1.431561, 1.310341, 43.419673], [4.257561, 1.310113, 27.819137], [4.257561, 1.310113, 35.519575], [4.257561, 1.310113, 43.220013], [1.431751, 4.136341, 28.018797], [1.431751, 4.136341, 35.719235], [1.431751, 4.136341, 43.419673], [4.257751, 4.136113, 27.819137], [4.257751, 4.136113, 35.519575], [4.257751, 4.136113, 43.220013], [5.522803, 5.549193, 22.143638], [5.522803, 5.549193, 29.844076], [5.522803, 5.549193, 37.544514], [5.522803, 5.549193, 45.244952], [2.992509, 2.723193, 29.844076], [2.992509, 2.723193, 37.544514], [2.992509, 2.723193, 45.244952], [0.018656, 5.549227, 24.068748], [0.018656, 5.549227, 31.769186], [0.018656, 5.549227, 39.469624], [2.844656, 2.723227, 24.068748], [2.844656, 2.723227, 31.769186], [2.844656, 2.723227, 39.469624], [2.826, 2.826, 0.0], [0.018656, 5.549227, 27.918967], [0.018656, 5.549227, 35.619405], [0.018656, 5.549227, 43.319843], [2.844656, 2.723227, 27.918967], [2.844656, 2.723227, 35.619405], [2.844656, 2.723227, 43.319843], [2.840149, 5.549177, 25.993857], [2.840149, 5.549177, 33.694295], [2.840149, 5.549177, 41.394733], [0.023163, 2.723177, 25.993857], [0.023163, 2.723177, 33.694295], [0.023163, 2.723177, 41.394733], [2.849163, 5.549277, 22.143638], [2.849163, 5.549277, 29.844076], [2.849163, 5.549277, 37.544514], [2.849163, 5.549277, 45.244952], [0.014149, 2.723277, 29.844076], [5.666149, 2.723277, 37.544514], [5.666149, 2.723277, 45.244952]]}, "structure_after_relaxing_A": {"symbols": ["O", "O", "O", "O", "O", "O", "O", "O", "O", "O", "O", "O", "O", "O", "O", "O", "O", "O", "O", "O", "O", "O", "O", "O", "O", "O", "O", "O", "O", "O", "O", "O", "O", "Sn", "Sn", "Sn", "Sn", "Sn", "Sn", "Sn", "Sn", "Ti", "Ti", "Ti", "Sr", "Sr", "Sr", "Sr", "Sr", "Sr", "Sr", "Sr", "Sr", "Sr", "Sr", "O", "O", "O", "O", "O", "O", "O", "O", "O", "O", "O", "O", "O", "O", "O", "O", "O", "O", "O", "O", "O", "O", "O", "O", "O", "O", "O", "O", "O", "O", "O", "O", "O", "O", "O", "O", "O", "O", "O", "Ti", "Ti", "Ti", "Ti", "Ti", "Ti", "Ti", "Ti", "Ti", "Ti", "Ti", "Ti", "Ti", "Sr", "Sr", "Sr", "Sr", "Sr", "Sr", "Sr", "Sr", "Sr", "Sr", "Sr", "Sr", "Sr"], "cell": [[5.652, 0.0, 0.0], [0.0, 5.652, 0.0], [0.018656, -0.102773, 47.170062]], "positions": [[1.588255, 1.208781, 47.054309], [1.176829, 1.619209, 7.81091], [1.181712, 1.582219, 15.866107], [4.001947, 1.133074, 8.280317], [4.004623, 1.090529, 16.33521], [1.349606, 3.96351, 47.041716], [1.663622, 4.444182, 7.824147], [1.672483, 4.407676, 15.881995], [4.488739, 3.958047, 8.293554], [4.49922, 3.915592, 16.348834], [0.31479, -0.030399, 2.043885], [0.331435, 0.004796, 10.072], [0.328409, -0.027103, 18.133448], [2.577662, 2.811629, 2.045867], [2.549531, 2.811566, 10.121259], [2.566075, 2.77577, 18.178422], [1.397265, 1.491191, 4.225938], [1.378535, 1.465753, 12.292766], [1.356996, 1.464911, 20.345614], [4.167884, 1.401855, 3.812193], [4.139842, 1.312066, 11.869225], [4.115891, 1.245276, 19.960508], [1.494775, 4.247592, 4.22946], [1.53251, 4.227818, 12.287471], [1.579739, 4.225675, 20.337996], [4.24406, 4.164099, 3.814336], [4.293817, 4.074131, 11.86393], [4.335387, 4.00409, 19.951072], [5.333491, 5.583256, 6.034795], [5.340917, 5.535088, 14.084696], [3.115054, 2.773899, 5.982441], [3.122822, 2.728318, 14.035437], [3.069354, 2.701268, 22.107819], [0.001695, -0.0243, 0.050192], [0.006784, 5.614628, 8.052232], [0.013091, 5.57575, 16.108969], [2.832784, 2.788628, 8.052232], [2.839981, 2.749351, 16.106722], [-0.001502, 5.655655, 4.035248], [0.010176, 5.595942, 12.078348], [0.021749, 5.556334, 20.145173], [2.831601, 2.835886, 4.023219], [2.836176, 2.769942, 12.078348], [2.832094, 2.729305, 20.133697], [2.843045, 5.665059, 2.03787], [2.855349, 5.501007, 10.117964], [2.864396, 5.453478, 18.185771], [5.648963, 2.83523, 2.04099], [5.652565, 2.684501, 10.12033], [0.003533, 2.638365, 18.186751], [2.808575, 0.075216, 5.981481], [2.817003, 0.038877, 14.038732], [0.013021, 2.888515, 5.979978], [0.019787, 2.855383, 14.036366], [0.023609, 2.821996, 22.148308], [1.380087, 1.320086, 23.916462], [1.431561, 1.310341, 31.669356], [1.41179, 1.272778, 39.363015], [4.242355, 1.263212, 24.198599], [4.257561, 1.310113, 31.869016], [4.266334, 1.25756, 39.585641], [4.316895, 1.538197, 0.258919], [1.487572, 4.146327, 23.919079], [1.431751, 4.136341, 31.669356], [1.449351, 4.102108, 39.360808], [4.273841, 4.082988, 24.201735], [4.257751, 4.136113, 31.869016], [4.253552, 4.086764, 39.584924], [4.095702, 4.298391, 0.244808], [0.203505, 5.5622, 25.982468], [0.166509, 5.549261, 33.694295], [0.202128, 5.537093, 41.402067], [2.659889, 2.734578, 25.98356], [2.696803, 2.723261, 33.694295], [2.664191, 2.716384, 41.400526], [1.47311, 1.326115, 28.03016], [1.431561, 1.310341, 35.719235], [1.488607, 1.296296, 43.459889], [4.269492, 1.382077, 27.796354], [4.257561, 1.310113, 35.519575], [4.274663, 1.359274, 43.17779], [1.387469, 4.154441, 28.029416], [1.431751, 4.136341, 35.719235], [1.381089, 4.123712, 43.465598], [4.247671, 4.210384, 27.796636], [4.257751, 4.136113, 35.519575], [4.245184, 4.179405, 43.185258], [5.424161, 5.507709, 22.155764], [5.512188, 5.585666, 29.841861], [5.522803, 5.549193, 37.544514], [5.425605, 5.594935, 45.220932], [3.001699, 2.759824, 29.841495], [2.992509, 2.723193, 37.544514], [3.069573, 2.739338, 45.271008], [0.008651, 5.687955, 24.069427], [0.018656, 5.549227, 31.769186], [0.022487, 5.644217, 39.466767], [2.859973, 2.86074, 24.034593], [2.844656, 2.723227, 31.769186], [2.842784, 2.820872, 39.486539], [2.81718, 2.797741, 0.089592], [0.018247, 5.438941, 27.918064], [0.018656, 5.549227, 35.619405], [0.0115, 5.405632, 43.307703], [2.843607, 2.611239, 27.903399], [2.844656, 2.723227, 35.619405], [2.86339, 2.579457, 43.354578], [2.834889, 5.553984, 25.993532], [2.840149, 5.549177, 33.694295], [2.838052, 5.540418, 41.390466], [0.030193, 2.733098, 25.994976], [0.023163, 2.723177, 33.694295], [0.032058, 2.708287, 41.388581], [2.837483, 5.654262, 22.147036], [2.84976, 5.496548, 29.854593], [2.849163, 5.549277, 37.544514], [2.839335, 5.430432, 45.235333], [0.012173, 2.670276, 29.854794], [5.666149, 2.723277, 37.544514], [5.677115, 2.616862, 45.232064]]}}, "run_times": ["r²SCAN relaxation of a strained layer in the DFT code, 4 runs (20 atoms): 23 to 86 s each on 16 vCPUs (AMD EPYC).", "r²SCAN bands and permittivity of a strained layer in the DFT code, 2 runs (20 atoms): 81 to 87 s each on 16 vCPUs (AMD EPYC, Intel Xeon).", "r²SCAN, HSE06, dielectric-dependent hybrid and spin–orbit levels of a strained layer in the DFT code, 2 runs (20 atoms): 154 to 346 s each on 16 vCPUs (AMD EPYC).", "r²SCAN relaxation of the superlattice (120 atoms): 420 s on 16 vCPUs (Intel Xeon)."]}